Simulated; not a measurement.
{"formula": "Fe4B6O12S", "space_group": "Cm", "property": "a calculation that gave no result", "of": {"calculation": "magnetocrystalline anisotropy", "settings": {"functional": "r2SCAN", "self-consistent": false}}, "method": {"name": "magnetocrystalline anisotropy, for the crystal as relaxed in r²SCAN+U (U = 2.5 eV on Fe)", "program": "dft"}, "notes": ["The remaining notes are on the crystal's structure and ground state.", "In our tests on oxides, the gap in r²SCAN with a U missed measured ones by 0.5 eV on average, and was about as often too wide as too narrow.", "r²SCAN+U can choose the wrong magnetic order, or give one to a crystal that really has none.", "With a U, an order of the d orbitals can distort a crystal far more than it really does."], "caution": "The crystal's structure or ground state is in some doubt; see the notes after the results.", "structure": {"cell": {"a": 7.711, "b": 10.853, "c": 6.677, "beta": 124.85}, "sites": [["Fe", "2a", 0, 0, 0], ["Fe", "2a", 0.3439, 0, 0.6909], ["Fe", "4b", 0.0194, 0.3253, 0.3426], ["B", "4b", 0.2242, 0.3742, 0.0982], ["B", "4b", 0.3497, 0.2492, 0.8458], ["B", "4b", 0.4743, 0.3739, 0.5949], ["O", "2a", 0.0579, 0, 0.6282], ["O", "2a", 0.7781, 0, 0.0664], ["O", "4b", 0.1413, 0.2106, 0.6323], ["O", "4b", 0.2823, 0.3507, 0.3482], ["O", "4b", 0.3475, 0.2871, 0.0564], ["O", "4b", 0.4188, 0.3559, 0.7705], ["O", "4b", 0.494, 0.1417, 0.9264], ["S", "2a", 0.3467, 0, 0.3446]], "relaxed_in": "r²SCAN+U (U = 2.5 eV on Fe)", "starting_structure": "a guess, made by putting other elements into another crystal's structure, and relaxing or resizing it with learned potentials"}, "ground_state": {"method": "r²SCAN+U", "program": "dft", "energy_above_hull_meV_per_atom": 0, "magnetic_order": "ferrimagnetic"}, "notes_on_the_results": {"notes": ["The anisotropy is not settled, since the spins' response to spin–orbit coupling comes out unstable. An unstable response may be the method's fault, or the calculated collinear order may be no minimum.", "The remaining notes are on the crystal's structure and ground state.", "The crystal's structure is within 0.1 Å of space group I-43m.", "The crystal's relaxation began in space group I-43m with 23 atoms in the primitive cell, and didn't keep that symmetry.", "The lowest calculated mixture of competing phases rests on the fitted energy of Fe, with which that metal's compounds are usually off by 0.1 eV for each of its atoms, and seldom by over 0.3. Alloys and other metal-rich compounds of Fe are left out in r²SCAN+U, and one of them might lower the mixture.", "Its opposed Fe moments are equal, as in an antiferromagnet, and it counts as ferrimagnetic only because no symmetry relates their sites."]}, "run_times": {"this_calculation": ["r²SCAN single point with force-theorem magnetic anisotropy, stopped by an error, 3 runs (23 atoms, 48 k-points, spin-polarised): 74 s to 3.4 min each on 16 vCPUs (AMD EPYC), summing to 7.6 min."]}}